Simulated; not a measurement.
{"material": "amorphous As₃₉Ge₃₀Se₃₁", "nominal_atomic_percent": {"As": 39.0, "Ge": 30.0, "Se": 31.0}, "how_its_cells_were_made": "A learned potential (a NEP) cooled 6 melts of about 100 atoms (starting temperature 1200 K) at 0.7 K/ps, under 0.3 GPa, and another, PET-MAD, annealed them. VASP, in r²SCAN+rVV10 without spin, then relaxed each glass's atoms and volume at 0 K. The melts were cooled under a load, which was chosen to bring six trial glasses near their measured densities. So fast a quench leaves more disorder than a real glass has, and the composition may really crystallise or unmix.", "cell": "Number 1 of 6. One cell's values scatter about the glass's.", "atoms_in_the_cell": {"As": 38, "Ge": 29, "Se": 30}, "structure": {"method": "A learned potential's quench, last relaxed in r²SCAN+rVV10 by our DFT code.", "cubic_cell_side_angstrom": 13.811, "positions_angstrom": {"As": [[7.85, 4.89, 8.86], [3.99, 2.38, 5.55], [3.02, 0.83, 7.27], [12.95, 8.73, 0.53], [0.52, 5.31, 6.24], [12.89, 6.29, 4.41], [11.06, 1.15, 6.41], [1.08, 8.43, 6.66], [13.57, 8.7, 4.63], [4.42, 4.63, 12.36], [0.42, 8.9, 12.16], [3.17, 3.82, 0.6], [9.18, 4.2, 10.79], [0.85, 2.0, 7.6], [12.06, 0.03, 0.09], [1.65, 6.91, 13.06], [3.84, 7.01, 11.89], [1.7, 8.58, 3.11], [3.08, 0.13, 1.97], [0.83, 6.28, 2.56], [0.16, 2.96, 5.42], [3.47, 8.6, 5.98], [8.64, 6.26, 3.72], [9.56, 7.65, 10.91], [11.08, 3.39, 7.32], [11.07, 10.38, 0.5], [2.18, 2.92, 3.98], [13.09, 12.31, 12.21], [5.02, 4.39, 2.19], [3.9, 1.48, 0.09], [6.66, 8.19, 8.33], [10.98, 9.6, 10.47], [4.33, 6.42, 5.01], [6.68, 8.94, 6.03], [2.62, 6.9, 9.67], [0.59, 10.35, 1.76], [8.43, 0.82, 9.31], [4.51, 6.84, 2.49]], "Ge": [[2.17, 5.35, 4.45], [4.58, 12.2, 4.96], [0.34, 0.96, 1.19], [3.87, 8.92, 8.59], [4.6, 12.03, 1.27], [8.84, 4.33, 6.57], [8.71, 0.59, 6.94], [8.83, 7.08, 8.67], [4.68, 0.64, 3.91], [10.24, 2.53, 9.46], [9.0, 8.25, 5.28], [7.3, 10.23, 9.53], [13.04, 0.09, 7.7], [11.97, 12.31, 2.09], [1.24, 10.82, 7.09], [11.06, 5.77, 10.84], [9.58, 10.45, 12.31], [6.92, 7.3, 2.21], [10.04, 12.96, 9.99], [6.38, 11.41, 6.5], [11.47, 2.9, 0.77], [9.81, 9.12, 2.11], [11.2, 1.16, 3.83], [12.44, 13.59, 10.12], [3.39, 3.51, 10.28], [0.36, 5.43, 11.56], [1.82, 10.48, 13.45], [6.21, 1.18, 0.83], [6.38, 4.55, 0.14]], "Se": [[1.28, 3.21, 11.33], [6.58, 12.77, 0.11], [7.66, 2.63, 13.41], [6.78, 1.43, 3.11], [5.96, 12.02, 8.77], [7.24, 9.87, 11.87], [13.4, 0.27, 3.56], [7.45, 2.34, 6.1], [2.2, 12.28, 5.39], [9.39, 12.82, 12.25], [4.08, 1.42, 9.48], [7.49, 9.59, 1.92], [10.32, 9.95, 4.26], [12.14, 5.43, 12.94], [4.66, 10.62, 3.21], [7.45, 6.6, 13.76], [9.63, 10.79, 8.79], [13.77, 3.36, 1.31], [1.63, 12.62, 12.39], [10.37, 6.82, 2.15], [9.83, 13.43, 2.72], [4.16, 10.22, 13.52], [3.75, 5.11, 8.58], [8.42, 12.37, 5.77], [10.5, 7.57, 7.01], [2.23, 10.89, 9.18], [10.68, 3.34, 3.25], [12.83, 11.7, 6.79], [11.94, 1.92, 11.02], [13.03, 5.93, 9.52]]}}, "density": {"method": "The volume that VASP's r²SCAN+rVV10 gave after the learned potential's quench.", "known_error": "It was about 4% under the measured density in 32 chalcogenide glasses and films.", "g_per_cm3": 4.62}, "thermal_conductivity": {"method": "Calculated by the harmonic theory of Allen and Feldman, in r²SCAN+rVV10 without spin, by our plane-wave PAW DFT code. That relaxed the cell's atoms again at its volume, to 0.003 eV/Å, and found its force constants by perturbation theory, at 300 eV and Γ. They were interpolated to 4×4×4 wavevectors, with the long-ranged forces of the Born charges. A mode's diffusivity sums its couplings to the others by the heat flux, and we gave that sum's delta function a Gaussian's standard deviation of 0.48 meV, which is four spacings of the lower half of the modes. The modes have Bose–Einstein statistics, and the structure is frozen at every temperature. Anharmonicity, the long free paths of sound waves, any electrons' heat and a film's interfaces are left out.", "known_error": "It usually reads low, and it failed its check on changes. For about 35 chalcogenide glasses and films at room temperature, it gave a median of about 0.75 of the measured value, and 0.6 to 1.15 for eight in ten. Most bulk selenides read about 0.7, as did Ge₂Sb₂Te₅, the best-measured film, while one laboratory's films and two Te-rich glasses mostly read high. It followed the changes among bulk Ge–Ga–Se glasses, but among like tellurides it did worse than assuming none. Other temperatures are unchecked, and many such glasses soften or crystallise below 600 K.", "at_300_k_w_per_m_k": 0.176, "along_x_y_and_z_at_300_k_w_per_m_k": [0.159, 0.196, 0.173], "by_temperature_w_per_m_k": {"100 K": 0.157, "150 K": 0.168, "200 K": 0.172, "250 K": 0.175, "300 K": 0.176, "400 K": 0.177, "500 K": 0.178, "600 K": 0.178}}, "dielectric_response": {"method": "Perturbation theory in r²SCAN+rVV10 by our DFT code, on one shifted k-point, with the ions' part from the harmonic modes at Γ. One soft mode can dominate that part in a cell.", "known_error": "These weren't checked against measurements, and defect levels in a quenched cell's gap can inflate them. In 99 chalcogenide cells the electronic constant was a median 6% above that of a method in VASP, and the static one 9%. In this cell, the program warned that the k-points may be too few for this response.", "electronic_dielectric_constant": 11.8, "static_dielectric_constant": 18.2, "mean_born_charges_e": {"As": -0.11, "Ge": 1.86, "Se": -1.66}}, "run_times": ["r²SCAN+rVV10 relaxation, perturbation theory with a field and Allen–Feldman sums in our DFT code (97 atoms): 1,113 s on 16 vCPUs (AMD EPYC)."]}